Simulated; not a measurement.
{"formula": "HfSiO4", "space_group": "I4_1/amd", "property": "a dopant's or impurity's charge states, levels and formation energy", "of": {"defect": "Ni on Hf's site"}, "series": ["Guests on Hf's site in HfSiO4 (I4_1/amd)", "Ni on Hf's site in different crystals"], "results": {"r²SCAN": {"method": {"name": "r²SCAN supercell at one k-point, searched from several starting structures in PBEsol, with more supplied afterwards, corrected for its size, and set against HSE06's band edges", "program": "VASP 6.6.1 for the supercells and the alignment of the band edges, and our DFT code for the host's permittivities, gap in HSE06 and competing phases, with our own scripts for the search, the relaxations and the size correction", "known_error": "As it's run here, against 45 measured levels of 3d metals on a site (19 in Si or Ge), this method was 0.21 eV off on average, or 17% of the gap (101% at worst), and mostly too high, where guessing mid-gap is 24% off. Any that it didn't find in the gap (8) count as at its edge. That missed our pass mark, since it often mistook the change from one guest to another. As it's run here, 30 levels of 3d metals were 0.19 eV from measured ones on average, or 22% of their mean depth, and mostly too high. Any that it didn't find in the gap (1) count as at its edge. The tests of the method as it's run here weren't blind: the calculation, and our rules for which values count, were refined after results on those cases had been seen, though nothing was fitted to them. With earlier builds and no larger supercell, a blind test passed our mark on 28 levels of Ti to Cu, nearly all in tetrahedral semiconductors, whose depths were 0.18 eV from measured ones on average (21% of the mean depth), though both in gaps of over 3.5 eV were 0.8 eV too high. Formation energies were checked only for 8 interstitial 3d metals in Si, and were 0.43 eV (16%) from measured ones on average, and mostly too low.", "formation_energies": "They are VASP's, all lowered by 0.26 eV, which is our DFT code's difference from it on single points at a charge of −2, each with its own elements. That is because VASP's PAW files here are lighter. At a charge of +2 the shifted energy still lies about 0.20 eV above our DFT code's."}, "values": {"host_band_gap_in_HSE06_eV": 7.25, "transition_levels": [{"charges": "+2/+1", "above_valence_band_eV": 0.66, "below_conduction_band_eV": 6.59}, {"charges": "+1/0", "above_valence_band_eV": null, "below_conduction_band_eV": null}, {"charges": "0/-1", "above_valence_band_eV": null, "below_conduction_band_eV": null}, {"charges": "-1/-2", "above_valence_band_eV": 2.0, "below_conduction_band_eV": 5.25}, {"charges": "-2/-3", "above_valence_band_eV": 6.46, "below_conduction_band_eV": 0.78}], "formation_energy_with_fermi_level_at_valence_band_top_eV": {"+2": 3.52, "+1": 4.17, "0": null, "-1": 5.9, "-2": 7.9, "-3": 14.36, "-4": 21.72}, "formation_energy_with_fermi_level_in_mid_gap_eV": 0.65, "growth_for_these_energies": {"favours_the_defect": "most", "chemical_potentials_from_elements_at_0_K_eV": {"Ni": -1.31, "Hf": -9.45}, "in_equilibrium_with": ["O₂ gas at 1000 K and 1 bar", "solid NiO from the Materials Project", "solid SiO₂ from the Materials Project"]}, "unpaired_electrons": {"+2": 0, "+1": null, "0": null, "-1": 3, "-2": 2, "-3": 1}, "capture_of_a_carrier": {"charge_before": -1, "captures": "electron", "zero_phonon_line_eV": 5.25, "relaxation_energy_eV": 0.95, "mean_phonon_energy_meV": 68, "huang_rhys_factor": 13.9, "classical_barrier_to_nonradiative_capture_eV": 4.86, "emission_peak_if_radiative_eV": 4.3, "emission_width_at_300_K_eV": 0.64}, "further_charges_may_be_stable": true}, "bader_charges": {"method": "Bader's partition of r²SCAN's density in our DFT code, on VASP's structures and spins, in units of e. They are usually much smaller than formal charges.", "by_the_cell's_charge": {"+2": {"guest": 1.62, "atom_that_it_replaces": 2.81, "nearest_neighbours": [{"element": "O", "count": 6, "mean_charge": -1.24, "in_the_perfect_crystal": -1.53}]}, "+1": {"guest": 1.62, "atom_that_it_replaces": 2.81, "nearest_neighbours": [{"element": "O", "count": 6, "mean_charge": -1.34, "in_the_perfect_crystal": -1.53}]}, "0": {"guest": 1.56, "atom_that_it_replaces": 2.81, "nearest_neighbours": [{"element": "O", "count": 5, "mean_charge": -1.42, "in_the_perfect_crystal": -1.53}]}, "−1": {"guest": 1.64, "atom_that_it_replaces": 2.81, "nearest_neighbours": [{"element": "O", "count": 7, "mean_charge": -1.47, "in_the_perfect_crystal": -1.53}]}, "−2": {"guest": 1.41, "atom_that_it_replaces": 2.81, "nearest_neighbours": [{"element": "O", "count": 6, "mean_charge": -1.53, "in_the_perfect_crystal": -1.53}]}, "−3": {"guest": 0.87, "atom_that_it_replaces": 2.81, "nearest_neighbours": [{"element": "O", "count": 8, "mean_charge": -1.54, "in_the_perfect_crystal": -1.53}]}}}, "second_code": {"method": "Our DFT code repeated the stable states in r²SCAN as single points on VASP's structures and spins, with its own PAW files and its own energies of the elements. It then searched each for a lower electronic state, with the spin free and the atoms held. The structures, the band edges, any change in a larger supercell and any hydrogen-like estimate are taken from the first calculation, so those aren't checked.", "levels_above_valence_band": {"(+2/+1)": {"VASP_eV": 0.66, "dft_eV": 0.72, "difference_as_percent_of_the_gap": 0.8}, "(−1/−2)": {"VASP_eV": 2.0, "dft_eV": 2.09, "difference_as_percent_of_the_gap": 1.3}, "(−2/−3)": {"VASP_eV": 6.46, "dft_eV": 6.6, "difference_as_percent_of_the_gap": 1.9}}, "formation_energy_from_the_elements_in_mid_gap": {"VASP_eV": 9.05, "dft_eV": 8.8, "difference_as_percent": -2.8}, "search_by_charge": {"+2": "It found no state more than 0.05 eV lower.", "+1": "It found no state more than 0.05 eV lower.", "0": "It found no state more than 0.05 eV lower.", "−1": "It found no state more than 0.05 eV lower.", "−2": "It found no state more than 0.05 eV lower.", "−3": "It found no state more than 0.05 eV lower."}}}, "HSE06": {"method": {"name": "HSE06 supercell at one k-point, with the atoms relaxed from where r²SCAN left them after a search in PBEsol, and also from where the other hybrid did, and from the structures that were supplied afterwards, and corrected for its size", "program": "Our DFT code, after the semilocal runs in VASP 6.6.1, with our own scripts for the search, the relaxations and the size correction", "known_error": "As it's run here, against 45 measured levels of 3d metals on a site (19 in Si or Ge), this method was 0.18 eV off on average, or 16% of the gap (101% at worst), where guessing mid-gap is 24% off. Any that it didn't find in the gap (7) count as at its edge. That missed our pass mark, since it often mistook the change from one guest to another. As it's run here, 30 levels of 3d metals were 0.18 eV from measured ones on average, or 21% of their mean depth. Any that it didn't find in the gap (5) count as at its edge. The tests of the method as it's run here weren't blind: the calculation, and our rules for which values count, were refined after results on those cases had been seen, though nothing was fitted to them."}, "values": {"host_band_gap_eV": 7.25, "stable_charges": [2, 1, 0, -1, -2, -3], "transition_levels": [{"charges": "+2/+1", "above_valence_band_eV": 0.01, "below_conduction_band_eV": 7.23}, {"charges": "+1/0", "above_valence_band_eV": 0.93, "below_conduction_band_eV": 6.32}, {"charges": "0/-1", "above_valence_band_eV": 1.08, "below_conduction_band_eV": 6.16}, {"charges": "-1/-2", "above_valence_band_eV": 1.62, "below_conduction_band_eV": 5.62}, {"charges": "-2/-3", "above_valence_band_eV": 6.57, "below_conduction_band_eV": 0.68}], "capture_of_a_carrier": {"charge_before": -1, "captures": "electron", "zero_phonon_line_eV": 5.62, "relaxation_energy_eV": 1.09, "mean_phonon_energy_meV": 74, "huang_rhys_factor": 14.7, "classical_barrier_to_nonradiative_capture_eV": 4.71, "emission_peak_if_radiative_eV": 4.53, "emission_width_at_300_K_eV": 0.71}, "further_charges_may_be_stable": true}}, "DD-RSH-CAM": {"method": {"name": "DD-RSH-CAM supercell at one k-point, with the atoms relaxed from where r²SCAN left them after a search in PBEsol, and also from where the other hybrid did, and from the structures that were supplied afterwards, and corrected for its size", "program": "Our DFT code, after the semilocal runs in VASP 6.6.1, with our own scripts for the search, the relaxations and the size correction", "known_error": "As it's run here, against 42 measured levels of 3d metals on a site (19 in Si or Ge), this method was 0.23 eV off on average, or 19% of the gap (89% at worst), where guessing mid-gap is 24% off. Any that it didn't find in the gap (7) count as at its edge. That missed our pass mark, since it often mistook the change from one guest to another. It gave no value for 3 more. As it's run here, 27 levels of 3d metals were 0.44 eV from measured ones on average, or 51% of their mean depth. We count that as a miss. Any that it didn't find in the gap (7) count as at its edge. It gave no value for 3 more, which may be the harder ones. The tests of the method as it's run here weren't blind: the calculation, and our rules for which values count, were refined after results on those cases had been seen, though nothing was fitted to them."}, "values": {"host_band_gap_eV": 8.89, "stable_charges": [2, 1, 0, -2, -3], "transition_levels": [{"charges": "+2/+1", "above_valence_band_eV": 1.24, "below_conduction_band_eV": 7.66}, {"charges": "+1/0", "above_valence_band_eV": 1.67, "below_conduction_band_eV": 7.22}, {"charges": "0/-2", "above_valence_band_eV": 2.4, "below_conduction_band_eV": 6.49}, {"charges": "-2/-3", "above_valence_band_eV": 8.72, "below_conduction_band_eV": 0.17}], "further_charges_may_be_stable": true}}}, "formation_energy_from_the_elements_in_mid_gap": {"about": "The guest comes from its element at 0 K, and any atom that it replaces returns to its own, so no compound limits their chemical potentials. The Fermi level is in the middle of HSE06's gap, and each method has its own lowest charge there. The elements have r²SCAN's structures and magnetic orders in each method, but for weak moments and moves worth under 0.05 eV, and any change that r²SCAN found in a larger supercell is added in each. Unless it's noted otherwise, the r²SCAN and rev-vdW-DF2 values are VASP's, shifted by our DFT code's difference from it on single points in r²SCAN. The HSE06 value comes from the same code and supercells as its levels, with no dispersion forces. The rev-vdW-DF2 value comes from single points in VASP on r²SCAN's structures and spins, at each charge within 0.5 eV of the lowest in r²SCAN. HSE06's and rev-vdW-DF2's formation energies haven't been checked against measurements. HSE06's value rests on elemental Hf and Ni, and a hybrid is poorly suited to a magnetic metal. The shift of VASP's values is 0.26 eV downwards.", "r²SCAN": {"program": "VASP, shifted towards our DFT code", "charge": -2, "energy_eV": 8.8}, "HSE06": {"program": "our DFT code", "charge": -2, "energy_eV": 7.93, "by_charge_with_fermi_level_at_valence_band_top_eV": {"+2": 11.53, "+1": 11.54, "0": 12.47, "−1": 13.55, "−2": 15.18, "−3": 21.75}}, "rev-vdW-DF2": {"program": "VASP, shifted towards our DFT code", "charge": -2, "energy_eV": 9.35}, "agreement": {"on_the_sign": "they agree", "spread_eV": 1.42, "spread_as_percent_of_the_mean_size": 16}}, "explaining_quantities": {"about": "These are for the first supercell, and the charges that came out stable, except those whose energy is only an estimate. Each functional relaxes from the last one's structure, and stops once it's predicted to gain under 8 meV more (16 in r²SCAN, after its first step), so distances may be a few hundredths of an Å off its own minimum, or still the last one's. One k-point can split bonds that should be equal, by as much as 6% for a soft centre in a narrow gap, and so a splitting of that size doesn't show a real distortion. A guest's move off its site may be false too. Orbitals are Kohn–Sham ones at the supercell's one k-point, which misses the band edges, and count from that functional's own valence-band top with no correction for the cell's charge, so they aren't transition levels. The nearest atoms needn't all be bonded.", "host_band_edges_on_r²SCAN's_structure_with_the_mean_potentials_aligned": {"r²SCAN": {"valence_band_top_eV": 0.0, "conduction_band_bottom_eV": 5.95}, "HSE06": {"valence_band_top_eV": -0.82, "conduction_band_bottom_eV": 6.43}}, "host_static_permittivity_in_r²SCAN_principal_values": [11.6, 11.6, 11.6], "r²SCAN": {"moments_and_shares": "within VASP's atomic spheres", "nearest_atoms_of_the_replaced_atom_Å": {"O": [2.11, 2.11, 2.11, 2.11, 2.26, 2.26, 2.26, 2.26]}, "by_charge": {"+2": {"nearest_atoms_Å": {"O": [1.83, 1.9, 1.94, 1.95, 1.98, 2.08, 2.72], "Si": [2.58]}, "guest_off_its_site_Å": 0.48, "largest_move_of_a_host_atom_Å": 1.01, "the_cell's_moment_μB": 0, "highest_filled_orbital": {"eV": 0.01, "percent_on_the_guest": 0}, "lowest_empty_orbital": {"eV": 0.65, "percent_on_the_guest": 55}}, "+1": {"is_settled": false, "nearest_atoms_Å": {"O": [1.96, 1.99, 1.99, 2.04, 2.08, 2.21, 2.72], "Si": [2.63]}, "guest_off_its_site_Å": 0.45, "largest_move_of_a_host_atom_Å": 0.97, "the_cell's_moment_μB": 3, "moment_on_the_guest_μB": 1.97, "highest_filled_orbital": {"eV": 0.04, "percent_on_the_guest": 1}, "lowest_empty_orbital": {"eV": 0.46, "percent_on_the_guest": 62}}, "0": {"is_settled": false, "nearest_atoms_Å": {"O": [1.93, 1.98, 1.98, 1.98, 1.99, 2.44, 2.86], "Si": [2.6]}, "guest_off_its_site_Å": 0.49, "largest_move_of_a_host_atom_Å": 0.2, "the_cell's_moment_μB": 2, "moment_on_the_guest_μB": 0.97, "highest_filled_orbital": {"eV": 0.12, "percent_on_the_guest": 3}, "lowest_empty_orbital": {"eV": 0.23, "percent_on_the_guest": 0}}, "-1": {"nearest_atoms_Å": {"O": [2.0, 2.11, 2.11, 2.15, 2.17, 2.17, 2.32, 2.74]}, "guest_off_its_site_Å": 0.2, "largest_move_of_a_host_atom_Å": 0.28, "the_cell's_moment_μB": 3, "moment_on_the_guest_μB": 2.0, "highest_filled_orbital": {"eV": 0.13, "percent_on_the_guest": 7}, "lowest_empty_orbital": {"eV": 1.07, "percent_on_the_guest": 71}}, "-2": {"nearest_atoms_Å": {"O": [2.07, 2.08, 2.09, 2.13, 2.15, 2.28, 2.77], "Si": [2.7]}, "guest_off_its_site_Å": 0.34, "largest_move_of_a_host_atom_Å": 0.23, "the_cell's_moment_μB": 2, "moment_on_the_guest_μB": 1.74, "highest_filled_orbital": {"eV": 1.11, "percent_on_the_guest": 85}, "lowest_empty_orbital": {"eV": 4.14, "percent_on_the_guest": 89}}, "-3": {"nearest_atoms_Å": {"O": [2.14, 2.14, 2.14, 2.16, 2.54, 2.55, 2.58, 2.58]}, "guest_off_its_site_Å": 0.02, "largest_move_of_a_host_atom_Å": 0.3, "the_cell's_moment_μB": 1, "moment_on_the_guest_μB": 1.03, "highest_filled_orbital": {"eV": 5.76, "percent_on_the_guest": 90}, "lowest_empty_orbital": {"eV": 5.96, "percent_on_the_guest": 6}}}}, "HSE06": {"moments_and_shares": "Hirshfeld's and Voronoi's, in our DFT code", "nearest_atoms_of_the_replaced_atom_Å": {"O": [2.12, 2.12, 2.12, 2.12, 2.26, 2.26, 2.26, 2.26]}, "by_charge": {"+2": {"nearest_atoms_Å": {"O": [1.79, 1.86, 1.91, 1.92, 1.96, 2.09, 2.72], "Si": [2.57]}, "guest_off_its_site_Å": 0.5, "largest_move_of_a_host_atom_Å": 1.03, "the_cell's_moment_μB": 0, "highest_filled_orbital": {"eV": 0.03, "percent_on_the_guest": 0}, "lowest_empty_orbital": {"eV": 2.0, "percent_on_the_guest": 52}}, "+1": {"nearest_atoms_Å": {"O": [1.92, 1.95, 1.96, 2.04, 2.06, 2.24, 2.73], "Si": [2.62]}, "guest_off_its_site_Å": 0.47, "largest_move_of_a_host_atom_Å": 0.98, "the_cell's_moment_μB": 3, "moment_on_the_guest_μB": 2.18, "highest_filled_orbital": {"eV": 0.05, "percent_on_the_guest": 0}, "lowest_empty_orbital": {"eV": 2.09, "percent_on_the_guest": 75}}, "0": {"nearest_atoms_Å": {"O": [2.01, 2.05, 2.05, 2.12, 2.13, 2.2, 2.69], "Si": [2.65]}, "guest_off_its_site_Å": 0.4, "largest_move_of_a_host_atom_Å": 0.98, "the_cell's_moment_μB": 2, "moment_on_the_guest_μB": 1.76, "highest_filled_orbital": {"eV": 0.43, "percent_on_the_guest": 50}, "lowest_empty_orbital": {"eV": 5.73, "percent_on_the_guest": 0}}, "-1": {"nearest_atoms_Å": {"O": [1.98, 2.1, 2.1, 2.13, 2.13, 2.15, 2.3, 2.74]}, "guest_off_its_site_Å": 0.21, "largest_move_of_a_host_atom_Å": 0.27, "the_cell's_moment_μB": 3, "moment_on_the_guest_μB": 2.17, "highest_filled_orbital": {"eV": 0.19, "percent_on_the_guest": 2}, "lowest_empty_orbital": {"eV": 2.51, "percent_on_the_guest": 62}}, "-2": {"nearest_atoms_Å": {"O": [2.08, 2.08, 2.09, 2.14, 2.15, 2.27, 2.75], "Si": [2.7]}, "guest_off_its_site_Å": 0.33, "largest_move_of_a_host_atom_Å": 0.21, "the_cell's_moment_μB": 2, "moment_on_the_guest_μB": 1.78, "highest_filled_orbital": {"eV": 0.43, "percent_on_the_guest": 62}, "lowest_empty_orbital": {"eV": 6.39, "percent_on_the_guest": 85}}, "-3": {"nearest_atoms_Å": {"O": [2.16, 2.16, 2.16, 2.17, 2.54, 2.55, 2.56, 2.56]}, "guest_off_its_site_Å": 0.01, "largest_move_of_a_host_atom_Å": 0.29, "the_cell's_moment_μB": 1, "moment_on_the_guest_μB": 0.96, "highest_filled_orbital": {"eV": 5.47, "percent_on_the_guest": 90}, "lowest_empty_orbital": {"eV": 7.23, "percent_on_the_guest": 0}}}}, "DD-RSH-CAM": {"moments_and_shares": "Hirshfeld's and Voronoi's, in our DFT code", "nearest_atoms_of_the_replaced_atom_Å": {"O": [2.13, 2.13, 2.13, 2.13, 2.26, 2.26, 2.26, 2.26]}, "by_charge": {"+2": {"nearest_atoms_Å": {"O": [1.88, 1.9, 1.94, 2.0, 2.14, 2.16, 2.62], "Si": [2.63]}, "guest_off_its_site_Å": 0.51, "largest_move_of_a_host_atom_Å": 1.06, "the_cell's_moment_μB": 4, "moment_on_the_guest_μB": 2.46, "highest_filled_orbital": {"eV": -0.01, "percent_on_the_guest": 0}, "lowest_empty_orbital": {"eV": 3.88, "percent_on_the_guest": 6}}, "+1": {"nearest_atoms_Å": {"O": [1.9, 1.96, 1.97, 2.04, 2.05, 2.22, 2.72], "Si": [2.63]}, "guest_off_its_site_Å": 0.46, "largest_move_of_a_host_atom_Å": 1.02, "the_cell's_moment_μB": 3, "moment_on_the_guest_μB": 2.47, "highest_filled_orbital": {"eV": 0.05, "percent_on_the_guest": 0}, "lowest_empty_orbital": {"eV": 5.23, "percent_on_the_guest": 86}}, "0": {"nearest_atoms_Å": {"O": [2.02, 2.05, 2.07, 2.15, 2.16, 2.2, 2.68], "Si": [2.67]}, "guest_off_its_site_Å": 0.39, "largest_move_of_a_host_atom_Å": 1.01, "the_cell's_moment_μB": 2, "moment_on_the_guest_μB": 1.85, "highest_filled_orbital": {"eV": 0.1, "percent_on_the_guest": 1}, "lowest_empty_orbital": {"eV": 7.85, "percent_on_the_guest": 0}}, "-2": {"nearest_atoms_Å": {"O": [2.1, 2.1, 2.1, 2.16, 2.17, 2.3, 2.73], "Si": [2.73]}, "guest_off_its_site_Å": 0.31, "largest_move_of_a_host_atom_Å": 0.21, "the_cell's_moment_μB": 2, "moment_on_the_guest_μB": 1.87, "highest_filled_orbital": {"eV": 0.3, "percent_on_the_guest": 1}, "lowest_empty_orbital": {"eV": 8.88, "percent_on_the_guest": 0}}, "-3": {"nearest_atoms_Å": {"O": [2.18, 2.2, 2.2, 2.21, 2.52, 2.52, 2.54, 2.56]}, "guest_off_its_site_Å": 0.02, "largest_move_of_a_host_atom_Å": 0.29, "the_cell's_moment_μB": 1, "moment_on_the_guest_μB": 0.97, "highest_filled_orbital": {"eV": 5.24, "percent_on_the_guest": 91}, "lowest_empty_orbital": {"eV": 8.85, "percent_on_the_guest": 0}}}}}, "structure": {"host": {"relaxed_in": "r²SCAN", "relaxed_by": "our DFT code", "origin_choice": 2, "cell": {"a": 6.581, "c": 5.971}, "sites": [["Hf", "4a", 0, 0.75, 0.125], ["Si", "4b", 0, 0.25, 0.375], ["O", "16h", 0, 0.0654, 0.1948]], "starting_structure": "a measured one from the Crystallography Open Database"}, "defect_in_r²SCAN": {"supercell_vectors_Å": [[6.581, -6.581, 5.971], [6.581, 6.581, 5.971], [-6.581, -6.581, 5.971]], "the_16_nearest_atoms_from_the_guest_by_charge_Å": {"+2": [["O", -1.04, -0.04, 1.51], ["O", 1.35, 0.0, 1.34], ["O", 0.14, -1.93, -0.04], ["O", 0.03, 1.95, -0.04], ["O", -1.81, 0.01, -0.81], ["O", 1.47, 0.36, -1.43], ["Si", 0.23, -0.02, 2.57], ["O", 0.63, 1.06, -2.42], ["O", 0.03, -1.43, -2.6], ["Hf", -3.16, -0.01, 1.05], ["Si", 0.14, -3.2, 1.04], ["Si", 0.11, 3.21, 1.04], ["Si", 0.19, -0.2, -3.54], ["Si", -3.01, -0.02, -1.94], ["Hf", 3.56, -0.01, 1.16], ["Si", 3.16, 0.05, -2.07]], "+1, not settled": [["O", -1.04, 0.01, 1.66], ["O", 0.2, -1.98, 0.02], ["O", -1.84, 0.04, -0.77], ["O", 0.15, 2.03, 0.0], ["O", 1.45, 0.01, 1.49], ["O", 1.65, 0.4, -1.42], ["Si", 0.27, 0.01, 2.62], ["O", 0.73, 1.1, -2.37], ["O", 0.12, -1.4, -2.53], ["Hf", -3.08, 0.03, 1.13], ["Si", 0.22, -3.22, 1.1], ["Si", 0.19, 3.26, 1.09], ["Si", 0.27, -0.16, -3.46], ["Si", -3.03, 0.01, -1.87], ["O", -3.06, -2.04, 0.68], ["Hf", 3.54, 0.03, 1.23]], "0, not settled": [["O", 0.0, -1.3, -1.43], ["O", 1.97, -0.12, 0.05], ["O", -1.97, -0.12, 0.05], ["O", 0.0, 1.82, 0.79], ["O", 0.0, 1.14, -1.63], ["O", 0.0, -2.29, 0.84], ["Si", 0.0, -0.14, -2.6], ["O", -1.3, -0.16, 2.54], ["O", 1.3, -0.16, 2.54], ["Hf", 0.0, 3.15, -1.05], ["Si", 3.21, -0.16, -1.03], ["Si", -3.21, -0.16, -1.03], ["Si", 0.0, -0.19, 3.47], ["Si", 0.0, 3.01, 1.92], ["Hf", 0.0, -3.45, -0.98], ["O", -2.08, 3.12, -0.63]], "-1": [["O", 0.0, -1.99, 0.24], ["O", -2.04, 0.11, -0.53], ["O", 2.04, 0.11, -0.53], ["O", 0.0, 2.14, 0.2], ["O", 1.22, 0.08, 1.79], ["O", -1.23, 0.09, 1.79], ["O", 0.0, -1.07, -2.06], ["O", 0.0, 1.48, -2.3], ["Si", 0.0, 0.1, 2.84], ["Si", 0.0, 0.14, -3.14], ["Si", 0.0, -3.18, 1.33], ["Hf", 3.27, 0.11, 1.3], ["Hf", -3.27, 0.11, 1.31], ["Hf", 0.0, -3.14, -1.63], ["Si", 0.0, 3.33, 1.3], ["Si", -3.23, 0.11, -1.64]], "-2": [["O", -2.07, -0.05, -0.06], ["O", 2.07, -0.05, -0.06], ["O", 0.0, 1.2, -1.71], ["O", 0.0, 2.01, 0.7], ["O", 0.0, -1.32, -1.69], ["O", 0.0, -2.17, 0.7], ["Si", 0.0, -0.07, -2.7], ["O", -1.32, -0.07, 2.43], ["O", 1.32, -0.07, 2.44], ["Si", 0.0, -0.07, 3.32], ["Hf", 0.0, 3.19, -1.14], ["Si", -3.26, -0.07, -1.15], ["Si", 3.26, -0.07, -1.15], ["Hf", 0.0, -3.31, -1.12], ["Si", 0.0, 3.18, 1.8], ["Hf", 3.22, -0.07, 1.8]], "-3": [["O", 2.11, -0.01, -0.33], ["O", -2.11, -0.01, -0.33], ["O", 0.0, 2.11, 0.37], ["O", 0.0, -2.13, 0.37], ["O", 0.0, 1.34, -2.16], ["O", 0.0, -1.36, -2.16], ["O", 1.35, -0.01, 2.19], ["O", -1.35, -0.01, 2.19], ["Si", 0.0, -0.01, -2.99], ["Si", 0.0, -0.01, 3.03], ["Hf", 0.0, 3.21, -1.45], ["Hf", 0.0, -3.23, -1.45], ["Hf", 3.22, -0.01, 1.49], ["Hf", -3.22, -0.01, 1.49], ["Si", 3.26, -0.01, -1.45], ["Si", -3.26, -0.01, -1.45]]}}}, "notes": {"on all the methods": ["Charges from +2 to −4 were calculated, in a supercell of 96 atoms whose images lie 11.1 Å apart. There, at one mean-value k-point, away from Γ, VASP relaxed 141 defect structures with PBEsol, and then, with r²SCAN, the best at each charge that the defect held. A relaxation stops, often at its first step in the second functional, once it is predicted to gain under 4 meV more in the first or 8 meV in the second (16 after its first step), and that gain is counted. One that runs out of steps may have up to 50 meV left. The size correction (after Kumagai and Oba) uses a static permittivity of 11.6. Of the structures in PBEsol, 68 began from random distortions, at charges of +2, +1, 0, −1, −2, −3 and −4, and 19 of these came to no usable end. Where PBEsol left other forms near the best there, the lowest few were relaxed in r²SCAN too. Last, 15 in PBEsol began from the best structure of a nearby charge. That stage, with its finds carried to nearby charges, lowered the first supercell's own state by 0.14 eV at −1. Afterwards the best structure was relaxed again in r²SCAN with another net moment: 2 μB at +2, 4 μB at +2 and 3 μB at +1. Such starting structures were picked by the spins that a hybrid or a second code had found in a first pass, by close d orbitals, or by the next charge's new spin. That gave a lower state, in the first supercell by 0.07 eV at +1 (from 1 to 3 μB). With 4 μB at +2 it came to no usable end. After all that, one more structure was supplied, since other runs of ours suggested a lower state or a further stable charge. At 0 there was one from a separate search of ours for the same defect, in r²SCAN and HSE06, whose moves of the atoms were copied from a wider supercell. That one was relaxed in r²SCAN in the first supercell. At 0 it gave no clearly lower state that is counted in r²SCAN.", "With r²SCAN, VASP also ran the states that are stable or nearly so in a larger supercell, of 252 atoms whose images lie 14.5 Å apart, but not every run there finished and came to rest. So they all keep the first cell's energies.", "The search didn't go past a charge of +2, at which two O are bonded to each other. Such a state can often take a further hole, so a higher charge may be stable.", "Only the nearest neighbours are listed, so longer bonds may be left out.", "Every value leaves out spin–orbit coupling, which in r²SCAN hardly changes the host's gap.", "The host was relaxed with its symmetry kept. On a coarser k-mesh that both codes took, VASP's gap with the supercell's PAW files differs from our DFT code's in HSE06 by −0.108 eV (−1.5%), and in DD-RSH-CAM by −0.195 eV (−2.2%). The conduction-band bottom is set by our DFT code's gap, so depths below it from VASP's cells would change by as much against VASP's own.", "DD-RSH-CAM's share of exact exchange comes from the electronic permittivity in r²SCAN, and wasn't made self-consistent. Fitted to the screening in the random-phase approximation on r²SCAN's bands, its inverse range is 1.49 Å⁻¹.", "The search can still miss a lower structure. In 91 settled defects of a random sample, twelve further random starting structures at each charge that they held lowered the least energy at some Fermi level by over 0.1 eV in 11, in r²SCAN's first supercell. The median of those falls was 0.4 eV (17% of the gap), and the largest 1.9 eV. Counting unstable charges too, 27 of 424 states fell by over 0.1 eV. This record's values include no such further random structures.", "At a charge of −1, the stage with random starts replaced the search's earlier state, for a gain of under 0.5 eV. That earlier state didn't go on to any larger supercell or hybrid, where it could be the lower. ", "To scale any error here, 0.1 eV is 1.4% of this crystal's gap in HSE06. The tests and other runs of ours that the methods' notes cite mostly used earlier builds of the programs."], "on r²SCAN": ["Aligned by the mean electrostatic potential, HSE06's valence-band top lies 0.82 eV below r²SCAN's, and its conduction-band bottom 0.48 eV above r²SCAN's, whose gap is 5.95 eV with the supercell's settings. Unless it is said below, a deep level stays put while those edges move, so its depth changes by that edge's shift.", "At a charge of −2, with two unpaired electrons and 88% of the atoms' spin on one Ni, it has 6 O at 2.07 to 2.28 Å, where Hf had 8 O at 2.12 to 2.26 Å (of which 2 O are now 2.77 Å away), and lies 0.3 Å off the site. At a charge of −3, with one unpaired electron and 90% of the atoms' spin on one Ni, it has 8 O at 2.14 to 2.58 Å, where Hf had 8 O at 2.12 to 2.26 Å. At a charge of −1, with three unpaired electrons and 68% of the atoms' spin on one Ni, it has 7 O at 2.00 to 2.32 Å, where Hf had 8 O at 2.12 to 2.26 Å (of which 1 O is now 2.74 Å away). At a charge of 0, with two unpaired electrons and 45% of the atoms' spin on one Ni, it has 5 O at 1.93 to 1.99 Å, where Hf had 8 O at 2.12 to 2.26 Å (of which 3 O are now 2.44 to 2.86 Å away), and lies 0.5 Å off the site. At a charge of +1, with three unpaired electrons and 68% of the atoms' spin on one Ni, it has 6 O at 1.96 to 2.21 Å, where Hf had 8 O at 2.12 to 2.26 Å (of which 2 O are now 2.72 to 2.89 Å away), and lies 0.4 Å off the site, and one O atom has moved 1.0 Å off its site, and two O have formed a bond of 1.50 Å.", "At a charge of −4 it or the atoms near it can rearrange, but the best such structure that was found misses being stable by 0.11 eV where it comes nearest: it has 3 O at 1.80 to 2.18 Å, where Hf had 8 O at 2.12 to 2.26 Å (of which 5 O are now 2.74 to 3.93 Å away), and lies 1.5 Å off the site.", "At a charge of −1 the defect can capture an electron from the conduction-band bottom, which frees 5.25 eV. The atoms then move, by 2.3 amu^½ Å in mass-weighted distance, and give 0.95 eV to phonons, so the emission peaks at 4.30 eV. Of that relaxation, 0.37 eV is the correction for the cell's size, mostly for the ions' polarisation beyond it. The motion and its forces are only those within the cell. By the forces that set off that motion, the phonons' mean energy is 68 meV, and so the Huang–Rhys factor is 14. That makes the band 0.60 eV wide at half its height in the cold, and 0.64 eV at 300 K. The two states' parabolas cross 4.9 eV up, which is the classical barrier to capture without light. Any error in HSE06's gap passes into these energies. Stiff modes rule the phonons' mean energy, so the Huang–Rhys factor is a lower bound. This isn't the light of a transition within Ni's own d or f shells, which wasn't calculated. The electron is taken from its band's edge, though by this method it first traps itself in this crystal, by 0.55 eV, which would lower the zero-phonon line by as much. In our tests of an earlier version of this method in GaN, emission peaks were 0.15 to 0.9 eV too low, or 4 to 26% of its gap.", "At a charge of +2, 0 and −1 at least one starting structure didn't settle, or moved atoms too far out for this cell, and is left out. Where Ni has a partly filled d or f shell, its levels are less sure, since r²SCAN misplaces such a shell. The spin isn't settled, since with one unpaired electron the charge of +1 lies only about 0.07 eV higher than with three; and with no unpaired electrons the charge of 0 lies only about 0.01 eV higher than with two.", "These numbers aren't settled, and are only for information. With the Fermi level at the valence-band top, the formation energy came out at 4.93 eV at a charge of 0. Counted from the valence-band top, the runs put the level (+1/0) at 0.75 eV and the level (0/−1) at 0.98 eV.", "O₂ is taken as no richer than at 1000 K and 1 bar, and all else is at 0 K. With the Fermi level less than 3.30 eV below the conduction-band bottom its energy is below zero, so it would form until it had pushed the Fermi level back.", "The energy at a charge of 0 and the levels beside it aren't settled, since they turn on whether one of its orbitals shifts with a band edge from r²SCAN to HSE06. The size correction reaches 2.6 eV, so the energy at a charge of −3 and −4 is less sure. The level (+2/+1) lies inside r²SCAN's own valence band, and would leave the gap if it moved with that edge to HSE06's. Its structure at a charge of +2 isn't described here, and may differ by bonds that are broken or made. HSE06 often makes so wide a gap too narrow, by a few tenths of an eV or, in the widest, by over 2 eV, so levels may lie further from one edge or both than is given, and one just inside the true gap may be missed. The edges' error also passes into the formation energies of charged states, and of those with a shallow or localised carrier.", "The chemical potentials rest on energies at 0 K in r²SCAN, by our DFT code, of the elements, the host and any competing phases, each relaxed within its symmetry and searched for lower magnetic states in small cells. Those phases were picked from lists of known and predicted crystals by earlier calculations and learned potentials' estimates, so one may have been missed. Unmeasured cells that seem to be only the host with a little of the guest weren't counted."], "on HSE06": ["Our DFT code then relaxed the perfect cell and 15 of the defect's structures in HSE06, on the same lattice. The perfect cell's atoms moved by up to 0.01 Å, which gained 0.07 eV, and the defect's structures were given the same moves beforehand. The valence-band top and the gap of 7.24 eV are HSE06's by our DFT code for the crystal's own cell, whose atoms were relaxed likewise, but on a k-mesh and with its symmetry kept. That hardly changed the gap.", "At each structure's end our DFT code searched for a lower electronic state, with the net spin free. The atoms were held in that search, so it can miss a state that is lower only once they have moved. For the states that count it found none more than 0.03 eV lower.", "At a charge of +2 the defect was also relaxed from the structure and spin that it has in DD-RSH-CAM, which gave no clearly lower state that it holds tightly. At a charge of 0 the defect was also relaxed from the structure and spin that it has in DD-RSH-CAM, which gave a lower state than it had until then. At a charge of −1 the defect was also relaxed from the structure and spin that it has in DD-RSH-CAM, which gave no clearly lower state that it holds tightly. Last, this hybrid relaxed the defect straight from each supplied structure. At 0 that gave the state that counts, whose gain on relaxing is from there.", "As the Fermi level rises through the gap, the defect's charge goes from +2 to +1, then 0, then −1, then −2, then −3. (+2/+1) lies 0.01 eV above the valence-band top and 7.23 eV below the conduction-band bottom. (+1/0) lies 0.93 eV above the valence-band top and 6.32 eV below the conduction-band bottom. (0/−1) lies 1.08 eV above the valence-band top and 6.16 eV below the conduction-band bottom. (−1/−2) lies 1.62 eV above the valence-band top and 5.62 eV below the conduction-band bottom. (−2/−3) lies 6.57 eV above the valence-band top and 0.68 eV below the conduction-band bottom.", "Counting from the valence-band top, the study from r²SCAN's energies, in the same gap, has (+2/+1) at 0.66 eV; (+1/0) at 0.75 eV; (0/−1) at 0.98 eV; (−1/−2) at 2.00 eV; (−2/−3) at 6.46 eV. Not all of that study's levels are settled.", "At a charge of −2, with two unpaired electrons and 89% of the atoms' spin on one Ni, it has 6 O at 2.08 to 2.27 Å, where Hf had 8 O at 2.12 to 2.26 Å (of which 2 O are now 2.75 Å away), and lies 0.3 Å off the site. At a charge of −1, with three unpaired electrons and 72% of the atoms' spin on one Ni, it has 7 O at 1.98 to 2.30 Å, where Hf had 8 O at 2.12 to 2.26 Å (of which 1 O is now 2.74 Å away). At a charge of −3, with one unpaired electron and 93% of the atoms' spin on one Ni, it has 8 O at 2.16 to 2.56 Å, where Hf had 8 O at 2.12 to 2.26 Å. At a charge of 0, with two unpaired electrons and 88% of the atoms' spin on one Ni, it has 6 O at 2.01 to 2.20 Å, where Hf had 8 O at 2.12 to 2.26 Å (of which 2 O are now 2.69 to 2.84 Å away), and lies 0.4 Å off the site, and one O atom has moved 1.0 Å off its site, and two O have formed a bond of 1.45 Å. At a charge of +1, with three unpaired electrons and 73% of the atoms' spin on one Ni, it has 6 O at 1.92 to 2.24 Å, where Hf had 8 O at 2.12 to 2.26 Å (of which 2 O are now 2.73 to 2.88 Å away), and lies 0.5 Å off the site, and one O atom has moved 1.0 Å off its site, and two O have formed a bond of 1.46 Å.", "The defect's own relaxation in HSE06 gained 0.10 eV at +2, 0.10 eV at +1, 0.34 eV at 0, 0.04 eV at −1, 0.02 eV at −2, 0.02 eV at −3 and 0.03 eV at −4.", "At a charge of −1 the defect can capture an electron from the conduction-band bottom, which frees 5.62 eV. The atoms then move, by 2.3 amu^½ Å in mass-weighted distance, and give 1.09 eV to phonons, so the emission peaks at 4.53 eV. Of that relaxation, 0.37 eV is the correction for the cell's size, mostly for the ions' polarisation beyond it. The motion and its forces are only those within the cell. By the forces that set off that motion, the phonons' mean energy is 74 meV, and so the Huang–Rhys factor is 15. That makes the band 0.67 eV wide at half its height in the cold, and 0.71 eV at 300 K. The two states' parabolas cross 4.7 eV up, which is the classical barrier to capture without light. Any error in HSE06's gap passes into these energies. Stiff modes rule the phonons' mean energy, so the Huang–Rhys factor is a lower bound. This isn't the light of a transition within Ni's own d or f shells, which wasn't calculated. This hybrid's light, as it's calculated here, wasn't checked against measurement.", "At a charge of +2, 0 and −1 at least one starting structure didn't settle, or moved atoms too far out for this cell, and is left out. Where Ni has a partly filled d or f shell, its levels are less sure, since its starting structures and spins come mostly from semilocal functionals, and a hybrid too can misplace such a shell. That near the valence-band top, and at so high a charge, (+2/+1) may not lie in the gap at all, given the error of the correction for the cell's size.", "The charge 0 is stable by only 0.08 eV, which is within this method's error, so it may not be stable at all. HSE06 often makes so wide a gap too narrow, by a few tenths of an eV or, in the widest, by over 2 eV, so levels may lie further from one edge or both than is given, and one just inside the true gap may be missed."], "on DD-RSH-CAM": ["Our DFT code then relaxed the perfect cell and 14 of the defect's structures in DD-RSH-CAM, on the same lattice. The perfect cell's atoms moved by up to 0.01 Å, which gained 0.30 eV, and the defect's structures were given the same moves beforehand. The valence-band top and the gap of 8.89 eV are DD-RSH-CAM's by our DFT code for the crystal's own cell, whose atoms were relaxed likewise, but on a k-mesh and with its symmetry kept. That narrowed the gap by 0.03 eV. DD-RSH-CAM's share of exact exchange falls from 100% at short range to 27% at long range, which is the inverse of the crystal's electronic permittivity, and is half way between at 0.3 Å. Where a band edge is made of d levels whose shell isn't full, DD-RSH-CAM's gap can be far too wide: by 1 to 3 eV in the monoxides from MnO to NiO (Liu et al., 2020, J. Phys.: Condens. Matter 32, 015502). In our tests it is 0.7 eV too wide in TiO₂, whose shell is empty, and in LiCoO₂, whose cobalt has no moment, it is 6.5 eV where HSE06 gives 4.2.", "At each structure's end our DFT code searched for a lower electronic state, with the net spin free. The atoms were held in that search, so it can miss a state that is lower only once they have moved. At a charge of +2 the state that counts is that search's, with four unpaired electrons, and lies 2.45 eV below the state with no net spin from which the search began, which is part of its gain on relaxing. At a charge of −4 the state that counts is that search's, with opposed moments and no net spin, and lies 0.34 eV below the state with no net spin from which the search began, which is part of its gain on relaxing.", "At a charge of +2 the defect was also relaxed from the structure and spin that it has in HSE06, which gave no clearly lower state that it holds tightly. At a charge of 0 the defect was also relaxed from the structure and spin that it has in HSE06, which gave no clearly lower state that it holds tightly. Last, this hybrid relaxed the defect straight from each supplied structure. At 0 that gave the state that counts, whose gain on relaxing is from there.", "As the Fermi level rises through the gap, the defect's charge goes from +2 to +1, then 0, then −2, then −3. (+2/+1) lies 1.24 eV above the valence-band top and 7.66 eV below the conduction-band bottom. (+1/0) lies 1.67 eV above the valence-band top and 7.22 eV below the conduction-band bottom. (0/−2) lies 2.40 eV above the valence-band top and 6.49 eV below the conduction-band bottom. It takes more than one electron at once (negative U), and there the charge −1 lies 0.10 eV higher. (−2/−3) lies 8.72 eV above the valence-band top and 0.17 eV below the conduction-band bottom.", "Counting from the valence-band top, the study from r²SCAN's energies, in HSE06's gap of 7.2 eV, has (+2/+1) at 0.66 eV; (+1/0) at 0.75 eV; (0/−1) at 0.98 eV; (−1/−2) at 2.00 eV; (−2/−3) at 6.46 eV. That puts (+2/+1) 6.59 eV, (+1/0) 6.49 eV, (0/−1) 6.27 eV, (−1/−2) 5.25 eV and (−2/−3) 0.78 eV below HSE06's conduction-band bottom. Not all of that study's levels are settled.", "At a charge of −2, with two unpaired electrons and 94% of the atoms' spin on one Ni, it has 6 O at 2.10 to 2.30 Å, where Hf had 8 O at 2.13 to 2.26 Å (of which 2 O are now 2.73 Å away), and lies 0.3 Å off the site. At a charge of −3, with one unpaired electron and 94% of the atoms' spin on one Ni, it has 8 O at 2.18 to 2.56 Å, where Hf had 8 O at 2.13 to 2.26 Å. At a charge of 0, with two unpaired electrons and 92% of the atoms' spin on one Ni, it has 6 O at 2.02 to 2.20 Å, where Hf had 8 O at 2.13 to 2.26 Å (of which 2 O are now 2.68 to 2.84 Å away), and lies 0.4 Å off the site, and one O atom has moved 1.0 Å off its site, and two O have formed a bond of 1.43 Å. At a charge of +1, with three unpaired electrons and 82% of the atoms' spin on one Ni, it has 6 O at 1.90 to 2.22 Å, where Hf had 8 O at 2.13 to 2.26 Å (of which 2 O are now 2.72 to 2.89 Å away), and lies 0.5 Å off the site, and one O atom has moved 1.0 Å off its site, and two O have formed a bond of 1.43 Å. At a charge of +2, with four unpaired electrons and 61% of the atoms' spin on one Ni, it has 6 O at 1.88 to 2.16 Å, where Hf had 8 O at 2.13 to 2.26 Å (of which 2 O are now 2.62 to 3.03 Å away), and lies 0.5 Å off the site, and one O atom has moved 1.1 Å off its site, and two O have formed a bond of 1.43 Å.", "The defect's own relaxation in DD-RSH-CAM gained 2.73 eV at +2, 0.19 eV at +1, 0.37 eV at 0, 1.02 eV at −1, 0.02 eV at −2, 1.28 eV at −3 and 0.54 eV at −4.", "The following capture's numbers are only for information, and aren't settled, since one of its two states isn't counted as stable. At a charge of 0 the defect can capture an electron from the conduction-band bottom, which frees 6.39 eV. The atoms then move, by 7.3 amu^½ Å in mass-weighted distance, and give 5.22 eV to phonons, so the emission peaks at 1.17 eV. Of that relaxation, 0.36 eV is the correction for the cell's size, mostly for the ions' polarisation beyond it. The motion and its forces are only those within the cell. Any error in DD-RSH-CAM's gap passes into these energies. So this capture's relaxation may include a step from one well to another, which one pair of parabolas doesn't describe, and no phonon energy, Huang–Rhys factor, barrier or width is given. The two charges' structures weren't found in matching places and orientations, and copies that are alike in the crystal can differ in energy in this supercell at its one k-point. So the final state was relaxed again from its copy nearest the initial structure, and ended 0.06 eV lower. The relaxation above is to the state as first found, and is unsure by at least that difference, which is 1% of it. This capture is at the level (0/−1), 2.51 eV above the valence-band top and 6.39 eV below the conduction-band bottom. That isn't among the levels above, since the state at a charge of −1 misses being stable by 0.10 eV where it comes nearest. In that state, with one unpaired electron and 91% of the atoms' spin on one Ni and one O, it has 7 O at 2.03 to 2.37 Å, where Hf had 8 O at 2.13 to 2.26 Å (of which 1 O is now 2.78 Å away), and lies 0.3 Å off the site.", "At a charge of +2, 0 and −1 at least one starting structure didn't settle, or moved atoms too far out for this cell, and is left out. Where Ni has a partly filled d or f shell, its levels are less sure, since its starting structures and spins come mostly from semilocal functionals, and a hybrid too can misplace such a shell. That near the conduction-band bottom, and at so high a charge, (−2/−3) may not lie in the gap at all, given the error of the correction for the cell's size.", "The search can miss holes that are trapped on separate anions, and the hybrid was given a further start for them only where its notes say so, on one choice of atoms. So a state with several holes may lie lower than any here, by some tenths of an eV or more, which would move or add levels on the valence band's side."]}, "run_times": ["HSE06 single point, with a search for lower states, in our DFT code, 2 runs (96 atoms): 1,810 to 2,053 s each on 8 vCPUs (Intel Xeon).", "HSE06 relaxation, with a search for lower states, in our DFT code, 16 runs (96 atoms): 587 to 13,185 s each on 8 vCPUs (AMD EPYC, Intel Xeon).", "HSE06 band edges of the host in our DFT code (12 atoms): 18 s on 16 vCPUs (AMD EPYC).", "HSE06 relaxation of the host's own cell in our DFT code (12 atoms): 39 s on 8 vCPUs (AMD EPYC).", "HSE06 band edges of the host in our DFT code (12 atoms): 88 s on 8 vCPUs (Intel Xeon).", "DD-RSH-CAM single point, with a search for lower states, in our DFT code (96 atoms): 2,568 s on 8 vCPUs (Intel Xeon).", "DD-RSH-CAM relaxation, with a search for lower states, in our DFT code, 14 runs (96 atoms): 1,277 to 35,171 s each on 8 vCPUs (AMD EPYC, Intel Xeon).", "DD-RSH-CAM band edges of the host in our DFT code (12 atoms): 33 s on 16 vCPUs (AMD EPYC).", "DD-RSH-CAM relaxation of the host's own cell in our DFT code (12 atoms): 637 s on 8 vCPUs (Intel Xeon).", "DD-RSH-CAM band edges of the host in our DFT code (12 atoms): 148 s on 8 vCPUs (Intel Xeon).", "HSE06 relaxation, with a search for lower states, in our DFT code (96 atoms): 37 s on one H100.", "DD-RSH-CAM relaxation, with a search for lower states, in our DFT code, 2 runs (96 atoms): 75 to 114 s each on one H100.", "DD-RSH-CAM single point, with a search for lower states, in our DFT code (96 atoms): 50 s on one H100.", "HSE06 single point of a reference in our DFT code, 2 runs (1 to 2 atoms): 61 to 104 s each on 8 vCPUs (AMD EPYC).", "r²SCAN single point, with a search for lower states, in our DFT code, 7 runs (96 atoms): 97 to 425 s each on 8 vCPUs (AMD EPYC, Intel Xeon).", "r²SCAN single point of a reference in our DFT code, 2 runs (1 to 2 atoms): 5 to 7 s each on 8 vCPUs (AMD EPYC)."]}